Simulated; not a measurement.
{"fragment": "MoBr3", "formula": "MoBr3", "covered_by": "N*, 9 in the cell, or 8.0 a nm²", "face": "Mo(110)", "about": "Part of a network of reactions for the thermal atomic layer deposition of Mo on itself. The slab was cut from the crystal at rev-vdW-DF2's lattice (a = 3.149 Å), and is 6.7 Å thick, with its lowest 50% of atoms held. In rev-vdW-DF2's tests of this slab with Cl, CO and an adatom, a finer k-mesh than the energies' moved an energy of adsorption by up to 0.03 eV (1.5%), a wider cell (where the site was the same) by 0.02 eV (0.8%), and more held layers by 0.02 eV (0.9%), where the percentages are of those energies' mean size. ", "method": "Plane-wave PAW DFT in our DFT code. rev-vdW-DF2 made the structures and vibrations, from starts that learned potentials proposed, and r²SCAN+rVV10, optB88-vdW and RPBE are single points on those structures. optB88-vdW is close kin to rev-vdW-DF2, so their agreement shows little. RPBE has no dispersion, so it binds large fragments too weakly, to the slab and to each other. A star marks what is adsorbed. Energies are electronic, with no zero-point energy unless they say so. PET-MAD ran with D3 dispersion. The slab is Mo64, with its lowest 32 atoms held, in a cell of 1.12 nm² by 25 Å, with a dipole correction. Its k-mesh is 2×2 shifted for structures and 3×3 for energies, which are extrapolated from a Gaussian smearing of 0.2 eV. Each energy had a search for lower electronic states. rev-vdW-DF2's also tested for a magnet, and the other methods have spin only where it found one. In a bond or a structure the slab's atoms are marked (s) and the layer's (l), and z is from the slab's highest atom under the layer alone. Atoms count as bonded within 1.22 times the sum of their covalent radii plus 0.1 Å, and hollows of different stacking aren't told apart. Wavenumbers are with the slab held still, so by the reduced mass the stretch of a bond to one of its atoms is too low, by up to about half where that atom is much the lighter. The layer is held still too, so the stretch of a heavy atom's bond to one of its light atoms can be several times too low. The layer's copies are spectators, and whatever the equation names is added to them. Every structure has that same count, which stay whole on the slab but are arranged anew, and its energy is taken against the layer alone, as its own search arranged it, which needn't be the lowest way. What is added can squeeze the spectators into the rest of a small cell, which can cost more than on a wide face at this coverage. Only a metal atom that is added, bare or in a complex, may bond to spectators, and not if one of its ligands is their like. Any other bond to one counts as another species, and so as another step. Whether such a layer would form, or last at a process's temperature, isn't tested here.", "the_layer_alone_in_rev-vdW-DF2": {"copies_by_their_bonds": {"N to 3 Mo": 6, "N to 4 Mo": 3}}, "known_errors": ["Against 9 binding energies of H, O and small molecules on Ru, Rh and Ir, derived from measurements, the mean absolute error was 0.33 eV (29% of the mean size) in rev-vdW-DF2, 0.49 (43%) in r²SCAN+rVV10, 0.33 (29%) in optB88-vdW and 0.29 (25%) in RPBE. In rev-vdW-DF2, all of them were too strong. RPBE's error is mostly that of NH₃ and two alkanes, which it binds too weakly or not at all. In rev-vdW-DF2, 7 differences between them of over 0.2 eV (0.61 on average) were 25% off, and 100% had the right sign. So rev-vdW-DF2 missed our pass mark (0.2 eV and 25%, with differences under 50% off and 85% right in sign). Trends between faces are barely tested. No measured case had a halogen, a precursor or a large ligand, or was on Mo or a compound.", "In all 26 whole reactions that were checked against tabulated enthalpies (of metal halides, carbonyls and RuO₄), all four methods put the way from the gaseous precursor to the film too far uphill, by a mean 1.6 to 1.9 eV a molecule (47% to 57% of the mean size). Their spread doesn't show this error, and how it's shared among the steps is unknown.", "That check is of clean faces. Among spectators only two values were checked, water's binding among O on Ru and CO's barrier to burning among O on Rh (with 0.44 of a layer, against the measured 0.5), and the mean absolute error was 0.18 eV (20% of the mean size) in rev-vdW-DF2, 0.33 (37%) in r²SCAN+rVV10, 0.18 (21%) in optB88-vdW and 0.27 (30%) in RPBE. These are too few for a pass.", "A lower arrangement may exist. A fragment that is no step's reactant has seldom had such a start.", "Of 161 random states and tops on covered faces, a search twice as long from another seed found one lower by over 0.1 eV for 29 (18%), by 1.12 eV at most, and only a higher one for 25. It found one for 1 of the 2 that had none.", "In 14 random cases with no spin in the narrower cells, VASP's r²SCAN+rVV10 gave the saddles' heights over their two ends within 0.008 eV of this program's on average (1.0% of their mean size), and 0.04 eV at worst."], "search": "The learned potential PET-MAD relaxed 56 starts, and then 32 changes to the lowest. Some were set aside, as it broke up (3 starts); two spectators came within bonding distance (1 start). Another learned potential relaxed the lowest again. DFT relaxed 5 of the proposed structures.", "reaction": "MoBr3(g) → MoBr3*", "its_energy_eV": {"covered": {"rev-vdW-DF2": -4.25, "r²SCAN+rVV10": -4.05, "optB88-vdW": -4.08, "RPBE": -2.15, "range": "2.10 eV, 58% of their mean size (0.20 eV without RPBE)", "signs": "agree"}}, "in_rev-vdW-DF2": {"bonded": "Mo to 3 Mo; Br to 1 Mo (×2); Mo to a spectator's N (×2)", "bonds_to_the_slab_Å": {"Mo1–Mo(s)": [2.64, 2.87, 2.89], "Br2–Mo(s)": [2.71], "Br3–Mo(s)": [2.81]}, "own_bonds_Å": {"Mo1–Br2": 2.68, "Mo1–Br3": 2.58, "Mo1–Br4": 2.42}, "bader_charge_e": 0.32, "bader_charges_e": {"Mo1": 1.53, "Br2": -0.44, "Br3": -0.4, "Br4": -0.38}, "work_function_eV": {"the_layer_alone": 5.47, "with_it": 5.49}, "wavenumbers_cm-1": "28 39 51 84 89 96 114 149 168 243 264 302", "to_the_nearest_spectators_Å": ["Mo1–N(l) 1.93", "Mo1–N(l) 1.94", "Br3–N(l) 3.01"], "structure_Å": "Mo1 0.00 0.00 2.17; Br2 -2.63 -0.21 2.62; Br3 -0.39 2.51 2.61; Br4 0.87 -0.78 4.29; Mo(s) -1.88 -0.57 0.04; Mo(s) 0.04 1.79 -0.07; Mo(s) 1.03 -0.81 -0.12; N(l) 1.47 0.78 1.19; N(l) -0.45 -1.59 1.16; N(l) -2.53 3.76 0.91"}, "notes": ["On the clean face it relaxed to MoBr* + 2 Br*."], "doubts": ["Some of these results are doubtful; see the notes after them."], "notes_on_the_results": {"doubts": ["In rev-vdW-DF2 1 of 5 starts of MoBr3* didn't stay as they were. The lowest of those became MoBr2* + Br*, 0.12 eV below the given state, which may be short-lived."]}, "run_times": ["a search for a fragment's layers with the learned potential PET-MAD (86 atoms): 2,232 s on 16 vCPUs (AMD EPYC).", "anneals by molecular dynamics, and relaxations with a learned potential, and not DFT (73 atoms): 90 s on one shared H100.", "relaxations with a learned potential, and not DFT, 2 runs (73 to 77 atoms): 1 to 2 s each on one shared H100.", "rev-vdW-DF2 relaxation of a slab in our DFT code, 10 runs (73 to 77 atoms): 52 to 406 s each on 16 vCPUs (AMD EPYC, Intel Xeon).", "rev-vdW-DF2 single point on a slab in our DFT code, with a search for lower electronic states, 4 runs (73 to 77 atoms): 71 to 335 s each on 16 vCPUs (AMD EPYC, Intel Xeon).", "a search for a fragment's poses with the learned potential PET-MAD (68 atoms): 352 s on 16 vCPUs (AMD EPYC).", "a search for a fragment's poses among spectators with the learned potential PET-MAD (77 atoms): 232 s on 16 vCPUs (AMD EPYC).", "r²SCAN+rVV10 single point on a slab in our DFT code, with a search for lower electronic states, 2 runs (73 to 77 atoms): 146 to 482 s each on 16 vCPUs (AMD EPYC, Intel Xeon).", "optB88-vdW single point on a slab in our DFT code, with a search for lower electronic states, 2 runs (73 to 77 atoms): 44 to 66 s each on 16 vCPUs (AMD EPYC, Intel Xeon).", "RPBE single point on a slab in our DFT code, with a search for lower electronic states, 2 runs (73 to 77 atoms): 38 to 75 s each on 16 vCPUs (AMD EPYC, Intel Xeon).", "rev-vdW-DF2 force constants of an adsorbate by finite differences in our DFT code (77 atoms): 472 s on 16 vCPUs (AMD EPYC)."]}